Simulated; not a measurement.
{"formula": "InN", "space_group": "F-43m", "property": "point defect", "of": {"defect": "Zn on In's site"}, "method": {"name": "HSE06 supercell at one k-point, with the atoms held where r²SCAN left them after a search in PBEsol, and corrected for its size", "program": "VASP 6.6.1, with our DFT code for the band gap and the permittivities, our DFT code for the step to the valence-band top, and pydefect 0.10.1 for the correction", "known_error": "Only two deep acceptors' levels were checked, which were 0.06 and 0.13 eV deeper than measured; those tests had no host whose gap r²SCAN closes. Any check of this hybrid's levels against measurement, here or in the notes, used r²SCAN's step from the supercell's highest filled level to the valence-band top. None was repeated with the hybrid's own step, which is used here. That step is calculated in our DFT code, and is taken to be the same in VASP."}, "notes": ["Only the nearest neighbours are listed, so longer bonds may be left out."], "caution": "Some of these results are doubtful; see the notes after them.", "values": {"host_band_gap_eV": 0.47, "stable_charges": [0, -1], "transition_levels": [{"charges": "0/-1", "above_valence_band_eV": null, "below_conduction_band_eV": null}]}, "structure": {"cell": {"a": 4.999}, "sites": [["In", "4a", 0, 0, 0], ["N", "4c", 0.25, 0.25, 0.25]], "relaxed_in": "r²SCAN", "starting_structure": "a calculated one from the Open Quantum Materials Database"}, "ground_state": {"method": "r²SCAN", "program": "our DFT code", "energy_above_hull_meV_per_atom": 13, "magnetic_order": "none"}, "notes_on_the_results": {"notes": ["Charges from +1 to −1 were calculated, in a supercell of 54 atoms whose images lie 10.6 Å apart. There, at one mean-value k-point, away from Γ, VASP relaxed ten defect structures with PBEsol, and then, with r²SCAN, the best at each charge that the defect held. A relaxation stops, often at its first step in the second functional, once it is predicted to gain under 4 meV more in the first or 8 meV in the second, and that gain is counted. One that runs out of steps may have up to 50 meV left. The size correction (after Kumagai and Oba) uses a static permittivity of 12.7, from our DFT code's perturbation theory with r²SCAN. That functional gives this crystal next to no gap, so the permittivity is a rough one, from a coarse k-mesh that avoids the points of high symmetry, and with the response to a field in HSE06.", "VASP then ran HSE06 on two of the defect's structures and on the perfect cell, with the atoms held. Those are the states that were stable in r²SCAN or might become so, and the hybrid hasn't tested any other charge. The valence-band top is the perfect cell's highest level, moved by HSE06's own step from its k-point to the true top, and the gap of 0.5 eV is HSE06's by our DFT code. The step from the perfect cell's highest filled level to the valence-band top is 0.16 eV, by two HSE06 runs in our DFT code on r²SCAN's structures: the perfect supercell at its one k-point, and the crystal's own cell on a k-mesh. Having only one k-point shifts that level, usually downwards through the exact exchange, and counting the step from it cancels that error.", "A carrier is widely spread in the hybrid. In so small a cell its exchange with itself and the size correction then make its level too deep, so that isn't settled. In our tests such acceptors came out 0.15 to 0.35 eV deeper than measured.", "As the Fermi level rises through the gap, the defect's charge goes from 0 to −1. (0/−1) isn't settled, and came out 0.30 eV above the valence-band top and 0.17 eV below the conduction-band bottom. No positive state was found to be stable in the gap.", "Counting from the valence-band top, the study from r²SCAN's energies, in the same gap, has (0/−1) at 0.20 eV.", "At a charge of −1, it has 4 N at 2.06 Å, where In had 4 N at 2.16 Å. At a charge of 0, with one unpaired electron and 38% of the atoms' spin on three N, it has 4 N at 2.04 to 2.08 Å, where In had 4 N at 2.16 Å.", "At a charge of 0 a carrier has a wide orbital, which in so small a cell gains up to 0.16 eV too much by exchange with itself, so it may be bound that much less.", "The remaining notes are on the crystal's structure and ground state.", "The crystal lies 13 meV per atom above another structure of this formula, a measured one (COD 1010169) in space group P6_3mc.", "The ground state's bands, in r²SCAN, touch or overlap only slightly, and that functional can close a real gap."]}, "run_times": {"this_property": ["Our DFT code, r²SCAN single point, 2 runs (2 atoms): 3 s (7×7×7 k-mesh) and 6 s (19×19×19 k-mesh) on 4 vCPUs (AMD EPYC).", "Our DFT code, HSE06 single point (2 atoms, 8×8×8 k-mesh): 4 s on 16 vCPUs (AMD EPYC).", "Our DFT code, HSE06 single point with band energies (2 atoms, 8×8×8 k-mesh, bands at 2 k-points): 9 s on 16 vCPUs (AMD EPYC).", "Our DFT code, r²SCAN single point with band energies (2 atoms, 8×8×8 k-mesh, bands at 4 k-points): 4 s on 4 vCPUs (AMD EPYC).", "Our DFT code, r²SCAN DFPT permittivity and Born charges with their ground state, stopped by an error (2 atoms, 6×6×6 k-mesh): 2 s on 16 vCPUs (AMD EPYC).", "Our DFT code, HSE06 DFPT permittivity and Born charges with their ground state (2 atoms, 6×6×6 k-mesh): 2.7 min on 16 vCPUs (Intel Xeon).", "Our DFT code, r²SCAN DFPT Γ-point phonons with their ground state (2 atoms, 6×6×6 k-mesh): 13 s on 4 vCPUs (AMD EPYC).", "pydefect, finite-size charge corrections, 11 runs: 2 s each on 4 vCPUs (AMD EPYC), summing to 22 s.", "Our DFT code, HSE06 single point of the perfect supercell for the step to the valence-band top (54 atoms, 1 k-point): 28 s on 16 vCPUs (Intel Xeon).", "Our DFT code, HSE06 single point with band edges for the step to the valence-band top (2 atoms, 810 k-points): 15 s on 16 vCPUs (Intel Xeon).", "Its runs, timed or not, include those on the perfect crystal, and the semilocal search for the defect's structures."]}}